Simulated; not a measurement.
{"step": "CH2CH(CH2)O* → CH2CHCH2* + O*", "face": "Rh(100)", "about": "Part of a network of reactions for the thermal atomic layer deposition of Rh on itself. The slab was cut from the crystal at rev-vdW-DF2's lattice (a = 3.811 Å), and is 7.6 Å thick, with its lowest 60% of atoms held. In rev-vdW-DF2 its surface energy is 14% above that of the lowest face that was tried, (111). In rev-vdW-DF2's tests of this slab with Cl, CO and an adatom, a finer k-mesh than the energies' moved an energy of adsorption by up to 0.01 eV (0.6%), a wider cell (where the site was the same) by 0.007 eV (0.4%), and more held layers by 0.02 eV (1.1%), where the percentages are of those energies' mean size.", "method": "Plane-wave PAW DFT in our DFT code. rev-vdW-DF2 made the structures and vibrations, from starts that learned potentials proposed, and r²SCAN+rVV10, optB88-vdW and RPBE are single points on those structures. optB88-vdW is close kin to rev-vdW-DF2, so their agreement shows little, and RPBE has no dispersion, so it binds large fragments too weakly. A star marks what is adsorbed. Each fragment is alone in its cell on a clean face, where a film that grows is crowded and rough. Energies are electronic, with no zero-point energy unless they say so. The slab is Rh80, with its lowest 48 atoms held, in a cell of 1.16 nm² by 25 Å, with a dipole correction. Its k-mesh is 2×2 shifted for structures and 3×3 for energies, which are extrapolated from a Gaussian smearing of 0.2 eV. Each energy had a search for lower electronic states. rev-vdW-DF2's also tested for a magnet, and the other methods have spin only where it found one. Wavenumbers are with the slab held still, so by the reduced mass the stretch of a bond to one of its atoms is too low, by up to about half where that atom is much the lighter. Reactants and products are each at their lowest found, and apart, from runs that aren't among those timed here. Atoms count as bonded within 1.22 times the sum of their covalent radii plus 0.1 Å, and hollows of different stacking aren't told apart.", "search": "The learned potential PET-MAD began 18 scans and 40 guesses with the bonds half made, and refined the lowest, which it also tried at 24 other places. Another learned potential climbed from 32 copies of the lowest tops. DFT tried 1 of the lowest paths, and a lower one may exist. Moves between sites and conformers are taken to be faster than the step. One calculator jumped between all these structures, which is the likely cause of any warning on its trajectory's energy.", "known_errors": ["Against 15 barriers of small molecules on Ru, Rh, Ir and NiAl, derived from measurements (three are those of functionals that match molecular beams, one of them RPBE), the mean absolute error was 0.41 eV (46% of the mean size) in rev-vdW-DF2, 0.50 (55%) in r²SCAN+rVV10, 0.35 (39%) in optB88-vdW and 0.16 (18%) in RPBE. On average rev-vdW-DF2 put the 7 from the gas 0.56 eV (77%) too low, the 5 splittings on the surface 0.29 eV (31%) too low and the 3 recombinations 0.28 eV (22%) too high. In rev-vdW-DF2, 29 differences between them of over 0.2 eV (0.87 on average) were 58% off, and 86% had the right sign. So rev-vdW-DF2 missed our pass mark (0.2 eV and 25%, with differences under 50% off and 85% right in sign). RPBE met it. Trends between faces are barely tested. No measured case had a halogen, a precursor or a large ligand, or was on Mo or a silicide.", "A random 162 steps were searched again on PET-MAD alone, about three times as hard and from another seed. In rev-vdW-DF2 its top was over 0.1 eV lower (about 14% of a typical barrier) in 24, and that much higher in 11. Only 10 of the lower ones were converged saddles that lead to the products, and those were at most 0.5 eV lower.", "As a test of the program alone, VASP made r²SCAN+rVV10 single points on the same structures for 1099 steps of smaller fragments without spin. Its barriers differed from our DFT code's by a mean 0.004 eV (0.6% of their mean size), and by at most 0.03."], "outcome": "The top is a saddle that was converged on DFT's forces, with a negative curvature along its mode. DFT relaxations from its two sides gave the structures before and after it. Those could stop at 0.05 eV/Å, so either may be a shelf and no true minimum.", "top_above_the_reactants_eV": {"rev-vdW-DF2": 0.61, "r²SCAN+rVV10": 0.7, "optB88-vdW": 0.58, "RPBE": 0.59, "range": "0.12 eV, 19% of their mean size (0.12 eV without RPBE)"}, "reaction_energy_eV": {"rev-vdW-DF2": -0.62, "r²SCAN+rVV10": -0.73, "optB88-vdW": -0.59, "RPBE": -0.59, "range": "0.14 eV, 22% of their mean size (0.14 eV without RPBE)", "signs": "agree"}, "rates": {"about": "By transition-state theory, at kT/h over the highest in free energy of the top and the two sides, with no tunnelling, diffusion or count of equivalent paths. Where two fragments meet, a constant is per site, and is to be multiplied by both coverages. The adsorbate's atoms vibrate harmonically on a rigid slab, with imaginary modes and those under 50 cm⁻¹ raised to that, which understates the entropy of what is loosely bound.", "°C": [200, 300, 400], "forward": {"rev-vdW-DF2_zero_point_change_to_the_top_eV": -0.07, "rev-vdW-DF2_prefactor_over_the_top_at_300_°C_per_s": "2.1e+13", "log10_rate_constant_per_s": {"rev-vdW-DF2": [7.4, 8.5, 9.3], "r²SCAN+rVV10": [6.5, 7.8, 8.7], "optB88-vdW": [7.8, 8.8, 9.6], "RPBE": [7.6, 8.7, 9.4], "range": [1.3, 1.0, 0.9], "range_without_RPBE": [1.3, 1.0, 0.9]}}, "backward": {"rev-vdW-DF2_zero_point_change_to_the_top_eV": 0.02, "rev-vdW-DF2_prefactor_over_the_top_at_300_°C_per_s": "1.0e+12", "log10_rate_constant_per_s": {"rev-vdW-DF2": [-1.4, 0.9, 2.6], "r²SCAN+rVV10": [-3.4, -0.7, 1.2], "optB88-vdW": [-0.7, 1.5, 3.0], "RPBE": [-0.8, 1.4, 3.0], "range": [2.7, 2.2, 1.8], "range_without_RPBE": [2.7, 2.2, 1.8]}}}, "in_rev-vdW-DF2": {"apart": {"CH2CH(CH2)O*": "C to 1 Rh (×2); O to 2 Rh", "CH2CHCH2*": "C to 1 Rh (×2); C to 2 Rh", "O*": "O to 4 Rh"}, "along_the_path": {"before": {"eV_against_the_top_on_the_structures_mesh": -0.59, "parting_C4–O9_Å": 1.46, "bonded": "C to 1 Rh (×2); O to 2 Rh"}, "top": {"eV_against_the_top_on_the_structures_mesh": 0.0, "parting_C4–O9_Å": 1.99, "bonded": "C to 1 Rh (×2); O to 2 Rh"}, "after": {"eV_against_the_top_on_the_structures_mesh": -1.14, "parting_C4–O9_Å": 3.08, "bonded": "C to 1 Rh (×2); C to 2 Rh; O to 2 Rh"}}, "at_the_top": {"bonds_to_the_slab_Å": {"C1–Rh(s)": [2.12], "C6–Rh(s)": [2.12], "O9–Rh(s)": [1.95, 1.95]}, "own_bonds_Å": {"C1–H2": 1.1, "C1–H3": 1.11, "C1–C4": 1.45, "C4–H5": 1.1, "C4–C6": 1.45, "C6–H7": 1.1, "C6–H8": 1.11}, "bader_charge_e": -0.67, "bader_charges_e": {"C1": -0.12, "H2": 0.03, "H3": 0.04, "C4": 0.11, "H5": 0.07, "C6": -0.12, "H7": 0.03, "H8": 0.04, "O9": -0.75}, "work_function_eV": {"clean": 5.37, "with_it": 4.89}, "d_band_centre_of_the_bonded_atoms_when_clean_eV": -1.69, "largest_move_of_a_slab_atom_Å": 0.11, "wavenumbers_cm-1": "437i 108 115 166 338 385 407 419 424 514 555 658 870 898 942 988 1033 1103 1155 1328 1379 1398 2899 2908 3006 3035 3039", "structure_Å": "C1 0.00 0.00 2.16; H2 0.91 0.45 2.58; H3 -0.05 -1.09 2.36; C4 -1.25 0.67 2.49; H5 -1.24 1.39 3.32; C6 -2.49 0.00 2.16; H7 -3.40 0.45 2.58; H8 -2.44 -1.08 2.36; O9 -1.25 2.35 1.44; Rh(s) 0.12 -0.16 0.05; Rh(s) -2.61 -0.16 0.05; Rh(s) -2.65 2.56 0.10; Rh(s) 0.16 2.56 0.10"}}, "run_times": ["a search for a fragment's poses with the learned potential PET-MAD (89 atoms): 798 s on 16 vCPUs (Intel Xeon).", "a search for a step's saddles with the learned potential PET-MAD (89 atoms): 1,546 s on 16 vCPUs (Intel Xeon).", "rev-vdW-DF2 search for a saddle and its ends in our DFT code, with the learned potential PET-MAD choosing the steps (89 atoms): 877 s on 16 vCPUs (AMD EPYC).", "rev-vdW-DF2 relaxation of a slab in our DFT code (80 atoms): 67 s on 16 vCPUs (Intel Xeon).", "rev-vdW-DF2 single point on a slab in our DFT code, with a search for lower electronic states, 3 runs (80 to 89 atoms): 36 to 910 s each on 16 vCPUs (AMD EPYC, Intel Xeon).", "r²SCAN+rVV10 single point on a slab in our DFT code, with a search for lower electronic states, 2 runs (80 to 89 atoms): 157 to 200 s each on 16 vCPUs (AMD EPYC).", "optB88-vdW single point on a slab in our DFT code, with a search for lower electronic states, 2 runs (80 to 89 atoms): 89 to 129 s each on 16 vCPUs (AMD EPYC, Intel Xeon).", "RPBE single point on a slab in our DFT code, with a search for lower electronic states, 2 runs (80 to 89 atoms): 71 to 153 s each on 16 vCPUs (Intel Xeon).", "searches for saddles and their ends with a learned potential, and not DFT (89 atoms): 12 s on one shared H100.", "rev-vdW-DF2 force constants of an adsorbate by finite differences in our DFT code, 2 runs (89 atoms): 761 to 881 s each on 16 vCPUs (AMD EPYC, Intel Xeon)."]}